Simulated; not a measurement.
{"case": "Zn in place of Ge or Si at the interface of Si₀.₅Ge₀.₅ on Si(111)", "method": "The results below are calculated by density functional theory, and not measured. Each follows the name of its functional. The learned potential PET-MAD relaxed 279 starting structures. From its lowest and displacements of the best, r²SCAN in our DFT code (PAW, 500 eV, Gaussian smearing of 0.1 eV) relaxed 32 to 0.02 eV/Å on a shifted 3×3 k-mesh, and gave the listed sites' values on 9×9. The cell keeps the clean superlattice's size. HSE06, also in our DFT code, ran on the whole cell at r²SCAN's structures. Its value is its difference from r²SCAN on 3×3, added to r²SCAN's. Taking that on 2×2 instead moves the energies and shifts that are given by up to 0.03 eV. For 1 of HSE06's sites our DFT code warned that a state with a gap or unpaired electrons might lie lower, which wasn't pursued. Band edges are the bulk crystal's in the same functional, placed in the cell by the potential at its atoms. For the lower density, only each region's lowest site, and any undistorted rival of a distorted one, were relaxed again by r²SCAN in a wider cell, with spin where they had it and values on 4×4. The meshes leave a change of under about 0.03 eV between the densities unresolved. A site has spin only where a moment is given. Nothing has spin–orbit coupling.", "check_against_measurements": "Eight partition energies, of B, P and As between Si or Ge and SiGe and of Be and Zn at junctions on GaAs and InP, were compared with values worked out from measured concentrations, after scaling to the measured alloy where that differed. r²SCAN had the preferred side right in all eight and missed them by 0.05 eV (root mean square), and HSE06 by 0.07 eV, against 0.12 eV for guessing no preference. Arsenic was tested only against Ge, and the values on Si are means over two ordered alloys, of which that with 25% Ge gave P no preference. No measurement tested the segregation energies to the interface itself, the shifts, the offsets, any interstitial, any other dopant or host, or any other sort of junction.", "numerical_checks": "In 13 cases at such junctions, r²SCAN single points in VASP came within 0.02 eV of our DFT code's for one segregation energy each and any shift, and a finer k-mesh moved those by up to 0.02 eV. A longer search found no lower site for that energy. In eight more, with Li, Na, Cu, Br, Tl, Pb, Sc and Cd, r²SCAN in VASP came within 0.03 eV.", "limits": "This is one ordered interface at 0 K, with one dopant atom in each cell. It has no steps, dislocations, vacancies, clusters or second phases, which can dominate a real sample, and nothing tests whether so much of the dopant would dissolve.", "interface": "Calculated figures here are r²SCAN's, unless another method is named. The cell is a coherent (111) superlattice of 28 Å of Si and 29 Å of Si₀.₅Ge₀.₅, in the diamond structure, at r²SCAN's lattice constant of Si (a = 5.444 Å). The Si₀.₅Ge₀.₅ is compressed by 1.9% in the plane. The Si₀.₅Ge₀.₅ is an ordered stand-in for the random alloy, in which every atom has two Ge and two Si neighbours. The interfaces lie between bilayers. The atoms and the period were relaxed in r²SCAN from the ideal lattice's sites. No intermixed or stepped interface was tried, and there are no dislocations.", "definitions": "The segregation energy is that of the cell with Zn on the lowest site found at the interface, less that with it on the lowest found in one side's interior, both in place of Ge or Si. It is negative where the dopant prefers the interface, which reaches from about 4.5 Å under the boundary to 3.2 Å over it. The boundary is the height at which Si, below, meets Si₀.₅Ge₀.₅. The energies in sites count from that lowest site at the interface. Every cell is neutral and has one dopant, so in an interior too the dopants form a sheet. Its carriers can pass to the other side, 1 to 2 nm away, so that reference isn't a bulk crystal's at a set Fermi level. The shift is the rise that the dopant gives to the bands of Si₀.₅Ge₀.₅ against those of Si, from the electrostatic potential at each side's deep atoms, followed along its slope to the boundary. Only one of the cell's two interfaces is doped. An offset is the edge of Si₀.₅Ge₀.₅ less that of Si. Zn was also tried as an interstitial, with DFT only where the potential put that near the lowest. Sites that replace different atoms are compared at the chemical potentials that the crystals Si and SiGe set.", "warnings": ["The alloy is one ordered arrangement. In r²SCAN two such alloys on Si departed from a steady trend with Ge by about 0.1 eV in the conduction offset and 0.06 eV in donors' energies, so smaller values needn't have a random alloy's sign."], "dopant_density_in_1e14_per_cm2": 1.95, "segregation_energy_eV": {"from the interior of Si": {"r2SCAN": -0.45, "HSE06": -0.53}, "from the interior of Si₀.₅Ge₀.₅": {"r2SCAN": 0.05, "HSE06": 0.06}}, "band_offset_shift_eV": {"r2SCAN": null, "HSE06": null}, "lowest_site_at_the_interface": {"relaxed_in": "r2SCAN", "place": "the second atomic layer of Si₀.₅Ge₀.₅", "sort": "in place of Si", "height_over_the_boundary_A": 2.2, "neighbours": "2 Si at 2.32 to 2.42 Å and 2 Ge at 2.42 to 2.44 Å", "replaces_atom": 77}, "partition_energy_eV": {"inside Si₀.₅Ge₀.₅ less inside Si": {"r2SCAN": -0.5, "HSE06": -0.59}}, "band_offsets_eV": {"r2SCAN": {"clean": {"valence": 0.41, "conduction": 0.07}}, "HSE06": {"clean": {"valence": 0.45, "conduction": 0.04}}}, "at_a_lower_density_in_r2SCAN": {"dopant_density_in_1e14_per_cm2": 0.65, "segregation_energy_eV": {"from the interior of Si": -0.48, "from the interior of Si₀.₅Ge₀.₅": 0.08}, "band_offset_shift_eV": null, "neighbours_at_the_interface": "2 Si at 2.31 to 2.35 Å and 2 Ge at 2.39 to 2.41 Å"}, "sites": [{"relaxed_in": "r2SCAN", "place": "the interior of Si", "sort": "in place of Si", "height_over_the_boundary_A": -14.6, "neighbours": "4 Si at 2.34 to 2.45 Å", "replaces_atom": 33, "counts_as_the_interface": false, "energy_eV": {"r2SCAN": 0.45, "HSE06": 0.53}}, {"relaxed_in": "r2SCAN", "place": "the sixth atomic layer of Si", "sort": "in place of Si", "height_over_the_boundary_A": -8.3, "neighbours": "4 Si at 2.34 to 2.45 Å", "replaces_atom": 49, "counts_as_the_interface": false, "energy_eV": {"r2SCAN": 0.45}}, {"relaxed_in": "r2SCAN", "place": "the third atomic layer of Si", "sort": "in place of Si", "height_over_the_boundary_A": -4.3, "neighbours": "4 Si at 2.34 to 2.45 Å", "replaces_atom": 62, "counts_as_the_interface": true, "energy_eV": {"r2SCAN": 0.42}, "band_offset_shift_eV": {"r2SCAN": null}}, {"relaxed_in": "r2SCAN", "place": "the first atomic layer of Si", "sort": "in place of Si", "height_over_the_boundary_A": -1.2, "neighbours": "1 Ge at 2.37 Å and 3 Si at 2.39 to 2.43 Å", "replaces_atom": 71, "counts_as_the_interface": true, "energy_eV": {"r2SCAN": 0.3}, "band_offset_shift_eV": {"r2SCAN": null}}, {"relaxed_in": "r2SCAN", "place": "the first atomic layer of Si₀.₅Ge₀.₅", "sort": "in place of Ge", "height_over_the_boundary_A": 1.1, "neighbours": "2 Si at 2.32 to 2.38 Å and 2 Ge at 2.45 to 2.50 Å", "replaces_atom": 75, "counts_as_the_interface": true, "energy_eV": {"r2SCAN": 0.08}, "band_offset_shift_eV": {"r2SCAN": null}}, {"relaxed_in": "r2SCAN", "place": "the first atomic layer of Si₀.₅Ge₀.₅", "sort": "in place of Si", "height_over_the_boundary_A": 1.1, "neighbours": "2 Si at 2.32 to 2.38 Å and 2 Ge at 2.46 to 2.48 Å", "replaces_atom": 73, "counts_as_the_interface": true, "energy_eV": {"r2SCAN": 0.03, "HSE06": 0.01}, "band_offset_shift_eV": {"r2SCAN": null, "HSE06": null}}, {"relaxed_in": "r2SCAN", "place": "the second atomic layer of Si₀.₅Ge₀.₅", "sort": "in place of Ge", "height_over_the_boundary_A": 2.1, "neighbours": "2 Si at 2.32 to 2.43 Å and 2 Ge at 2.43 to 2.45 Å", "replaces_atom": 79, "counts_as_the_interface": true, "energy_eV": {"r2SCAN": 0.06}, "band_offset_shift_eV": {"r2SCAN": null}}, {"relaxed_in": "r2SCAN", "place": "the second atomic layer of Si₀.₅Ge₀.₅", "sort": "in place of Si", "height_over_the_boundary_A": 2.2, "neighbours": "2 Si at 2.32 to 2.42 Å and 2 Ge at 2.42 to 2.44 Å", "replaces_atom": 77, "counts_as_the_interface": true, "energy_eV": {"r2SCAN": 0.0, "HSE06": 0.0}, "band_offset_shift_eV": {"r2SCAN": null, "HSE06": null}}, {"relaxed_in": "r2SCAN", "place": "the interior of Si₀.₅Ge₀.₅", "sort": "in place of Si", "height_over_the_boundary_A": 14.0, "neighbours": "2 Si at 2.32 to 2.37 Å and 2 Ge at 2.45 to 2.47 Å", "replaces_atom": 105, "counts_as_the_interface": false, "energy_eV": {"r2SCAN": -0.05, "HSE06": -0.06}}, {"relaxed_in": "r2SCAN", "place": "the interior of Si₀.₅Ge₀.₅", "sort": "in place of Ge", "height_over_the_boundary_A": 14.0, "neighbours": "2 Si at 2.33 to 2.37 Å and 2 Ge at 2.44 to 2.48 Å", "replaces_atom": 106, "counts_as_the_interface": false, "energy_eV": {"r2SCAN": 0.01}}], "change_in_an_electrons_potential_energy": {"about": "In r²SCAN, with the dopant on that lowest site: the median over the other atoms in slices of 4 Å, against the deep atoms of Si.", "height_over_the_boundary_A": [-27, -22, -17, -14, -10, -6, -2, 2, 6, 10, 15, 18, 22, 26], "eV": [-0.07, -0.05, -0.02, 0.0, 0.02, 0.05, 0.08, 0.03, 0.1, -0.01, -0.06, -0.09, -0.1, -0.09]}, "why_null": ["For r²SCAN's shift, HSE06's shift, the lower density's shift and a shift in sites: the doped cell has a partly filled band or bent bands, so that the shift depends on where it's read."], "structures": {"about": "Cartesian positions in Å, both relaxed in r²SCAN. The doped one has the lowest site at the interface, and began from PET-MAD's relaxed structure. Atoms count from 1.", "cell": [[7.6995, 0.0, 0.0], [-3.8497, 6.668, 0.0], [0.0, 0.0, 57.3353]], "boundary_z": 27.82, "clean": ["Si 3.849 0.006 0.681", "Si -1.934 3.334 0.719", "Si 1.935 3.334 0.684", "Si 0.000 -0.005 0.722", "Si 0.005 2.226 1.476", "Si -1.918 5.559 1.490", "Si 1.918 5.554 1.479", "Si 3.846 2.219 1.494", "Si 0.002 2.225 3.837", "Si -1.921 5.558 3.847", "Si 1.920 5.555 3.838", "Si 3.847 2.220 3.849", "Si 1.923 1.111 4.634", "Si 5.777 1.110 4.624", "Si 3.849 4.446 4.624", "Si 0.001 4.444 4.634", "Si 1.923 1.111 6.990", "Si 5.776 1.111 6.983", "Si 3.849 4.446 6.983", "Si 0.000 4.444 6.989", "Si 3.850 0.000 7.771", "Si -1.926 3.333 7.771", "Si 1.926 3.334 7.774", "Si -0.001 -0.001 7.773", "Si 3.849 0.000 10.129", "Si -1.926 3.333 10.129", "Si 1.925 3.334 10.131", "Si -0.001 -0.001 10.130", "Si -0.001 2.222 10.915", "Si -1.925 5.556 10.915", "Si 1.924 5.556 10.916", "Si 3.849 2.222 10.916", "Si -0.001 2.222 13.273", "Si -1.926 5.556 13.273", "Si 1.924 5.556 13.273", "Si 3.849 2.222 13.273", "Si 1.924 1.111 14.059", "Si 5.774 1.111 14.059", "Si 3.849 4.445 14.059", "Si -0.001 4.445 14.059", "Si 1.924 1.111 16.417", "Si 5.773 1.111 16.415", "Si 3.848 4.445 16.417", "Si -0.001 4.445 16.416", "Si 3.849 -0.001 17.203", "Si -1.925 3.333 17.201", "Si 1.923 3.334 17.203", "Si -0.002 0.000 17.202", "Si 3.849 -0.001 19.561", "Si -1.926 3.333 19.558", "Si 1.922 3.334 19.561", "Si -0.003 0.000 19.558", "Si -0.002 2.221 20.348", "Si -1.928 5.556 20.342", "Si 1.925 5.556 20.349", "Si 3.849 2.223 20.343", "Si -0.003 2.221 22.707", "Si -1.929 5.556 22.698", "Si 1.925 5.557 22.708", "Si 3.849 2.224 22.698", "Si 1.928 1.109 23.485", "Si 5.769 1.112 23.493", "Si 3.851 4.442 23.494", "Si -0.004 4.447 23.483", "Si 1.929 1.109 25.842", "Si 5.766 1.114 25.853", "Si 3.852 4.442 25.856", "Si -0.006 4.449 25.838", "Si 3.848 -0.005 26.650", "Si -1.917 3.334 26.647", "Si 1.914 3.334 26.613", "Si -0.001 0.005 26.610", "Si 3.831 -0.016 29.013", "Si -1.897 3.345 29.009", "Ge 1.891 3.325 29.007", "Ge 0.019 0.018 29.002", "Si -0.025 2.229 29.863", "Si -1.913 5.544 29.814", "Ge 1.910 5.573 29.867", "Ge 3.872 2.216 29.812", "Si -0.023 2.210 32.226", "Ge -1.953 5.546 32.211", "Si 1.948 5.569 32.261", "Ge 3.871 2.238 32.247", "Ge 1.904 1.124 33.081", "Si 5.791 1.102 33.052", "Si 3.832 4.455 33.085", "Ge 0.017 4.436 33.043", "Si 1.944 1.122 35.480", "Ge 5.750 1.103 35.447", "Si 3.831 4.435 35.451", "Ge 0.018 4.459 35.477", "Si 3.830 0.011 36.308", "Ge -1.947 3.348 36.316", "Si 1.943 3.324 36.272", "Ge 0.019 -0.010 36.275", "Si 3.829 -0.010 38.675", "Si -1.906 3.345 38.712", "Ge 1.901 3.325 38.669", "Ge 0.019 0.013 38.708", "Si -0.018 2.234 39.535", "Si -1.905 5.547 39.502", "Ge 1.901 5.570 39.541", "Ge 3.868 2.212 39.504", "Si -0.020 2.213 41.903", "Ge -1.947 5.548 41.898", "Si 1.943 5.567 41.938", "Ge 3.868 2.235 41.936", "Ge 1.901 1.125 42.769", "Si 5.795 1.101 42.729", "Si 3.832 4.457 42.762", "Ge 0.018 4.434 42.732", "Si 1.943 1.122 45.165", "Ge 5.753 1.102 45.126", "Si 3.831 4.436 45.129", "Ge 0.019 4.457 45.165", "Si 3.831 0.012 45.989", "Ge -1.949 3.347 45.998", "Si 1.946 3.323 45.955", "Ge 0.019 -0.012 45.961", "Si 3.830 -0.009 48.356", "Si -1.907 3.344 48.395", "Ge 1.905 3.324 48.351", "Ge 0.020 0.011 48.393", "Si -0.016 2.235 49.214", "Si -1.903 5.546 49.187", "Ge 1.900 5.569 49.220", "Ge 3.868 2.210 49.191", "Si -0.018 2.214 51.580", "Ge -1.943 5.547 51.586", "Si 1.942 5.566 51.615", "Ge 3.868 2.233 51.625", "Ge 1.897 1.125 52.456", "Si 5.800 1.098 52.406", "Si 3.830 4.459 52.439", "Ge 0.023 4.431 52.422", "Si 1.938 1.123 54.853", "Ge 5.762 1.098 54.800", "Si 3.825 4.440 54.803", "Ge 0.024 4.452 54.857", "Si 3.834 0.016 55.653", "Ge -1.958 3.345 55.661", "Si 1.955 3.322 55.658", "Ge 0.020 -0.018 55.666"], "doped": ["Si 3.795 0.059 0.748", "Si -1.988 3.388 0.785", "Si 1.881 3.387 0.751", "Si -0.054 0.048 0.789", "Si -0.050 2.280 1.540", "Si -1.973 5.612 1.554", "Si 1.864 5.608 1.543", "Si 3.792 2.272 1.558", "Si -0.051 2.279 3.898", "Si -1.974 5.611 3.908", "Si 1.867 5.608 3.899", "Si 3.794 2.273 3.910", "Si 1.870 1.165 4.691", "Si 5.724 1.164 4.682", "Si 3.796 4.500 4.682", "Si -0.052 4.497 4.691", "Si 1.871 1.165 7.044", "Si 5.723 1.164 7.038", "Si 3.796 4.499 7.037", "Si -0.052 4.498 7.044", "Si 3.798 0.053 7.823", "Si -1.978 3.387 7.822", "Si 1.874 3.387 7.825", "Si -0.053 0.052 7.825", "Si 3.798 0.053 10.178", "Si -1.978 3.387 10.177", "Si 1.874 3.387 10.178", "Si -0.052 0.052 10.178", "Si -0.051 2.275 10.959", "Si -1.976 5.609 10.960", "Si 1.874 5.609 10.962", "Si 3.799 2.275 10.962", "Si -0.051 2.275 13.312", "Si -1.976 5.609 13.315", "Si 1.874 5.609 13.316", "Si 3.799 2.276 13.316", "Si 1.874 1.164 14.097", "Si 5.725 1.164 14.096", "Si 3.799 4.498 14.100", "Si -0.050 4.497 14.096", "Si 1.874 1.164 16.452", "Si 5.725 1.164 16.450", "Si 3.800 4.497 16.456", "Si -0.050 4.496 16.450", "Si 3.801 0.051 17.228", "Si -1.973 3.385 17.235", "Si 1.874 3.386 17.238", "Si -0.050 0.053 17.236", "Si 3.801 0.051 19.580", "Si -1.972 3.385 19.589", "Si 1.874 3.386 19.595", "Si -0.050 0.054 19.591", "Si -0.050 2.274 20.384", "Si -1.972 5.610 20.364", "Si 1.873 5.612 20.372", "Si 3.802 2.271 20.365", "Si -0.049 2.274 22.743", "Si -1.972 5.611 22.715", "Si 1.873 5.614 22.727", "Si 3.803 2.270 22.716", "Si 1.884 1.160 23.512", "Si 5.720 1.165 23.527", "Si 3.803 4.495 23.482", "Si -0.052 4.503 23.513", "Si 1.885 1.160 25.869", "Si 5.721 1.167 25.889", "Si 3.803 4.497 25.826", "Si -0.053 4.506 25.869", "Si 3.802 0.049 26.694", "Si -1.982 3.400 26.660", "Si 1.883 3.394 26.626", "Si -0.044 0.038 26.629", "Si 3.787 0.036 29.063", "Si -1.975 3.434 29.000", "Ge 1.806 3.362 29.004", "Ge -0.015 0.096 29.004", "Zn -0.117 2.280 30.046", "Si -1.960 5.598 29.879", "Ge 1.884 5.621 29.929", "Ge 3.831 2.268 29.883", "Si -0.087 2.253 32.365", "Ge -1.997 5.598 32.288", "Si 1.889 5.621 32.340", "Ge 3.818 2.279 32.330", "Ge 1.846 1.173 33.192", "Si 5.736 1.149 33.175", "Si 3.779 4.506 33.156", "Ge -0.037 4.479 33.155", "Si 1.901 1.166 35.586", "Ge 5.667 1.141 35.560", "Si 3.775 4.486 35.528", "Ge -0.040 4.531 35.583", "Si 3.762 0.063 36.456", "Ge -2.006 3.400 36.404", "Si 1.883 3.378 36.359", "Ge -0.044 0.043 36.360", "Si 3.769 0.041 38.806", "Si -1.966 3.398 38.800", "Ge 1.846 3.377 38.756", "Ge -0.038 0.063 38.793", "Si -0.079 2.287 39.623", "Si -1.973 5.596 39.607", "Ge 1.847 5.620 39.642", "Ge 3.808 2.271 39.606", "Si -0.077 2.266 41.989", "Ge -2.010 5.597 41.997", "Si 1.889 5.618 42.034", "Ge 3.811 2.291 42.032", "Ge 1.841 1.178 42.860", "Si 5.736 1.155 42.820", "Si 3.771 4.510 42.867", "Ge -0.041 4.487 42.822", "Si 1.886 1.175 45.252", "Ge 5.696 1.155 45.214", "Si 3.773 4.489 45.227", "Ge -0.038 4.510 45.252", "Si 3.773 0.066 46.075", "Ge -2.006 3.400 46.087", "Si 1.886 3.376 46.046", "Ge -0.039 0.043 46.050", "Si 3.773 0.044 48.439", "Si -1.963 3.398 48.480", "Ge 1.847 3.376 48.438", "Ge -0.036 0.065 48.479", "Si -0.074 2.288 49.300", "Si -1.960 5.600 49.270", "Ge 1.843 5.622 49.302", "Ge 3.811 2.264 49.274", "Si -0.074 2.268 51.661", "Ge -1.999 5.600 51.665", "Si 1.886 5.620 51.693", "Ge 3.813 2.286 51.704", "Ge 1.841 1.178 52.533", "Si 5.744 1.152 52.484", "Si 3.773 4.513 52.515", "Ge -0.033 4.485 52.499", "Si 1.883 1.176 54.926", "Ge 5.707 1.151 54.874", "Si 3.770 4.494 54.875", "Ge -0.031 4.506 54.930", "Si 3.779 0.070 55.724", "Ge -2.013 3.399 55.731", "Si 1.900 3.376 55.728", "Ge -0.035 0.036 55.736"]}, "run_times": ["r²SCAN relaxation in our DFT code, 33 runs (144 to 145 atoms): 94 to 291 s each on 16 vCPUs (AMD EPYC).", "search of the dopant's sites with the learned potential PET-MAD (144 atoms): 468 s on 16 vCPUs (AMD EPYC).", "r²SCAN single point in our DFT code, 22 runs (2 to 144 atoms): 4 to 232 s each on 16 vCPUs (AMD EPYC, Intel Xeon).", "r²SCAN single point in our DFT code, 11 runs (144 atoms): 152 to 264 s each on 32 vCPUs (AMD EPYC, Intel Xeon).", "HSE06 single point in our DFT code, 5 runs (144 atoms): 108 to 183 s each on 32 vCPUs (AMD EPYC).", "HSE06 single point in our DFT code, 5 runs (144 atoms): 98 to 126 s each on 16 vCPUs (AMD EPYC).", "r²SCAN relaxation in our DFT code, 4 runs (432 atoms): 217 to 370 s each on 32 vCPUs (AMD EPYC).", "r²SCAN single point in our DFT code, 4 runs (432 atoms): 240 to 412 s each on 60 vCPUs (AMD EPYC, Intel Xeon).", "r²SCAN band edges of a bulk crystal in our DFT code, 4 runs (2 to 8 atoms): 4 to 33 s each on 16 vCPUs (AMD EPYC).", "HSE06 band edges of a bulk crystal in our DFT code, 2 runs (2 to 8 atoms): 6 to 48 s each on 16 vCPUs (AMD EPYC)."]}